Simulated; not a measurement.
{"formula": "CsLa(SO4)2", "space_group": "P2_1/c", "property": "surface energy and band edges", "of": {"face": "(1 0 -1)", "termination": "half a plane of O, with half a plane of O at 0.30 Å, half a plane of O at 0.65 Å, S at 0.83 Å, half a plane of O at 0.92 Å, CsLaO at 1.57 Å, S at 1.87 Å, O at 2.10 Å, O at 2.22 Å, O at 2.40 Å, O at 2.57 Å, O at 2.74 Å, O at 2.87 Å, S at 3.10 Å, CsLaO at 3.40 Å and 2 O at 4.01 Å beneath it as cut"}, "method": {"name": "r²SCAN on a slab, with HSE06 for the band edges that are marked so", "program": "dft", "known_error": "In our tests on ten faces, ionisation energies were on average 0.4 eV off in HSE06 and 0.8 in r²SCAN, and up to 1.1 and 1.7 too low (MgO), and seven faces' affinities 0.3 and 0.4 eV off on average, and up to 0.9 and 1.2; the surface energy is untested."}, "notes": ["The band edges are the crystal's own, and leave out the face's states in the gap.", "The cut isn't flat, but goes round some atoms.", "The cut breaks 21.1 Cs–O (3.20 to 3.85 Å) and 2.1 La–O (2.51 Å) bonds per nm², for the two new faces together.", "The slab is bare and stoichiometric. A learned potential (PET-OMat) chose its cut and starting positions, from which r²SCAN relaxed it, with its middle held. A reconstruction may have been missed.", "The remaining notes are on the crystal's structure and ground state.", "The gap in r²SCAN is typically 20 to 30% too narrow, by our tests."], "structure": {"cell": {"a": 7.975, "b": 5.522, "c": 18.755, "beta": 113.56}, "sites": [["Cs", "4e", 0.0221, 0.2309, 0.3849], ["La", "4e", 0.4944, 0.687, 0.3632], ["S", "4e", 0.2965, 0.2336, 0.2535], ["S", "4e", 0.3483, 0.7566, 0.5213], ["O", "4e", 0.215, 0.0552, 0.7766], ["O", "4e", 0.2222, 0.2113, 0.1679], ["O", "4e", 0.2394, 0.5625, 0.5374], ["O", "4e", 0.264, 0.0095, 0.2886], ["O", "4e", 0.3, 0.7208, 0.9369], ["O", "4e", 0.3112, 0.5083, 0.0506], ["O", "4e", 0.457, 0.1882, 0.9369], ["O", "4e", 0.4981, 0.2185, 0.7809]], "relaxed_in": "r²SCAN", "starting_structure": "a measured one from the Crystallography Open Database", "slab": {"atoms": 144, "thickness_A": 23.9, "surface_cell": {"a": 5.52, "b": 17.2, "gamma": 90.0}}}, "values": {"surface_energy_J_per_m2": 0.28, "ionisation_energy_eV": 7.69, "electron_affinity_eV": 2.41, "ionisation_energy_hse06_eV": 8.57, "electron_affinity_hse06_eV": 0.95, "gap_at_face_eV": 4.7, "filled_surface_states_above_valence_top_eV": 0.58, "tensile_surface_stress_averaged_over_directions_N_per_m": 0.4, "outer_atoms_move_out_from_slab_middle_A": {"O": -0.1}}, "ground_state": {"method": "r²SCAN", "program": "dft", "energy_above_hull_meV_per_atom": 0, "magnetic_order": "none"}, "notes_on_the_results": {"notes": ["Another cut of this face gives 0.3 J/m²."]}, "run_times": {"this_property": ["The learned potential PET-OMat, first guess at the structure, which DFT may not use (48 atoms): 11 s on 4 vCPUs (AMD EPYC).", "The learned potential PET-OMat, screening and relaxations of candidate slabs, 4 runs: from 3.8 min (at most 128 atoms, 1 face) to 21 min (at most 200 atoms, 5 faces) on 16 vCPUs, summing to 38 min.", "r²SCAN relaxation in a fixed cell, 10 runs (3 k-points, cell with vacuum): from 59 s (96 atoms, 8 steps) to 2.2 min (144 atoms, 7 steps) on 16 vCPUs (Intel Xeon), summing to 16 min.", "r²SCAN single point, 18 runs: from 16 s (96 atoms, 3 k-points, cell with vacuum) to 4.0 min (144 atoms, 8 k-points, cell with vacuum) on 16 vCPUs, summing to 25 min.", "r²SCAN single point with band energies, 6 runs: from 12 s (48 atoms, 12 k-points, bands at 1 k-point) to 13 min (144 atoms, 8 k-points, bands at 18 k-points, cell with vacuum) on 16 vCPUs (Intel Xeon), summing to 35 min.", "r²SCAN single point with band energies (48 atoms, 8 k-points, bands at 1 k-point): 22 s on 4 vCPUs (Intel Xeon).", "HSE06 single point with band energies (48 atoms, 8 k-points, bands at 5 k-points): 76 s on 32 vCPUs (Intel Xeon).", "HSE06 single point, 5 runs (96 atoms, 3 k-points, cell with vacuum): 73 s to 7.3 min each on 16 vCPUs, summing to 23 min.", "Together these used 37 vCPU-hours.", "These runs were for 5 cuts of its faces together."]}}